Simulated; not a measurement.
{"formula": "AgFe3(SO4)2(OH)6", "space_group": "R-3m", "property": "a calculation that gave no result", "of": {"calculation": "Bader's analysis"}, "method": {"name": "Bader's analysis, for the crystal as relaxed in r²SCAN+U (U = 2.5 eV on Fe)", "program": "dft"}, "notes": ["The remaining notes are on the crystal's structure and ground state.", "In our tests on oxides, the gap in r²SCAN with a U missed measured ones by 0.5 eV on average, and was about as often too wide as too narrow.", "r²SCAN+U can choose the wrong magnetic order, or give one to a crystal that really has none."], "caution": "The crystal's structure or ground state is in some doubt; see the notes after the results.", "structure": {"cell": {"a": 7.374, "c": 16.433}, "sites": [["Ag", "3a", 0, 0, 0], ["Fe", "9d", 0.5, 0, 0.5], ["H", "18h", 0.1377, 0.8623, 0.5571], ["S", "6c", 0, 0, 0.3132], ["O", "6c", 0, 0, 0.4025], ["O", "18h", 0.1097, 0.8903, 0.7166], ["O", "18h", 0.1252, 0.8748, 0.1325]], "relaxed_in": "r²SCAN+U (U = 2.5 eV on Fe)", "starting_structure": "a measured one from the Crystallography Open Database"}, "ground_state": {"method": "r²SCAN+U", "program": "dft", "energy_above_hull_meV_per_atom": 0, "magnetic_order": "antiferromagnetic"}, "notes_on_the_results": {"notes": ["The DFT code has no result, since this run didn't finish.", "The remaining notes are on the crystal's structure and ground state.", "A non-collinear magnetic order, of which none was calculated, is likely to be lower.", "In its magnetic order, a distortion shifts atoms by up to 0.06 Å, which is averaged out in the structure that is given."]}, "run_times": {"this_calculation": ["r²SCAN+U single point with Bader charges, stopped by an error, 2 runs (52 atoms, 108 k-points, spin-polarised): 15 to 20 min each on 16 vCPUs (AMD EPYC).", "r²SCAN+U single point with Bader charges, stopped by an error (52 atoms, 108 k-points, spin-polarised): 12 min on 32 vCPUs (AMD EPYC).", "Together these used 16 vCPU-hours."]}}